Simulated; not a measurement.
{"formula": "SrCaF4", "space_group": "R-3m", "property": "point defect", "of": {"defect": "S on F's site", "site": ["F", "6c", 0, 0, 0.1292]}, "method": {"name": "HSE06 supercell at one k-point, with the atoms held where r²SCAN left them after a search in PBEsol, and corrected for its size", "program": "VASP 6.6.1, with our DFT code for the band gap and the permittivities, and pydefect 0.10.1 for the correction"}, "notes": ["The remaining notes are on the crystal's structure and ground state.", "The gap of a halide in r²SCAN is typically 25 to 35% too narrow, by our tests."], "caution": "Some of these results are doubtful; see the notes after them.", "structure": {"cell": {"a": 3.979, "c": 19.408}, "sites": [["Sr", "3a", 0, 0, 0], ["Ca", "3b", 0, 0, 0.5], ["F", "6c", 0, 0, 0.1292], ["F", "6c", 0, 0, 0.3794]], "relaxed_in": "r²SCAN", "starting_structure": "a calculated one from the Alexandria database"}, "values": {"host_band_gap_eV": 9.04, "stable_charges": [3, 2, 1, 0, -1], "further_charges_may_be_stable": true, "transition_levels": [{"charges": "+3/+2", "above_valence_band_eV": 2.27, "below_conduction_band_eV": 6.77}, {"charges": "+2/+1", "above_valence_band_eV": 2.68, "below_conduction_band_eV": 6.36}, {"charges": "+1/0", "above_valence_band_eV": 4.0, "below_conduction_band_eV": 5.04}, {"charges": "0/-1", "above_valence_band_eV": 4.84, "below_conduction_band_eV": 4.2}]}, "ground_state": {"method": "r²SCAN", "program": "our DFT code", "energy_above_hull_meV_per_atom": 15, "magnetic_order": "none"}, "notes_on_the_results": {"notes": ["Charges from +3 to −1 were calculated, in a supercell of 66 atoms whose images lie 10.5 Å apart. There, at one mean-value k-point, away from Γ, VASP relaxed 17 defect structures with PBEsol, and then, with r²SCAN, the best at each charge that the defect held. A relaxation stops, often at its first step in the second functional, once it is predicted to gain under 4 meV more in the first or 8 meV in the second, and that gain is counted. One that runs out of steps may have up to 50 meV left. The size correction (after Kumagai and Oba) uses a static permittivity of 6.8 to 7.6 by axis. Of two sites it is on the one that is lowest at a charge of −1, by 0.33 eV in PBEsol. Its other charges were started only there, and on another site its levels may differ.", "VASP then ran HSE06 on five of the defect's structures and on the perfect cell, with the atoms held. Those are the states that were stable in r²SCAN or might become so, and the hybrid hasn't tested any other charge. The valence-band top is the perfect cell's highest level, moved by r²SCAN's step from its k-point to the true top, and the gap of 9.0 eV is HSE06's by our DFT code.", "As the Fermi level rises through the gap, the defect's charge goes from +3 to +2, then +1, then 0, then −1. (+3/+2) lies 2.27 eV above the valence-band top and 6.77 eV below the conduction-band bottom. (+2/+1) lies 2.68 eV above the valence-band top and 6.36 eV below the conduction-band bottom. (+1/0) lies 4.00 eV above the valence-band top and 5.04 eV below the conduction-band bottom. (0/−1) lies 4.84 eV above the valence-band top and 4.20 eV below the conduction-band bottom.", "Counting from the valence-band top, the study from r²SCAN's energies, in the same gap, has (+3/+2) at 2.04 eV; (+2/+1) at 2.76 eV; (+1/0) at 3.79 eV; (0/−1) at 4.85 eV.", "At a charge of −1, it has 3 Ca at 2.56 Å, 1 Sr at 2.74 Å and 6 F at 2.92 to 3.07 Å, where F had 3 Ca at 2.41 Å, 1 Sr at 2.51 Å and 6 F at 2.72 to 2.81 Å. At a charge of 0, with one unpaired electron and 78% of the atoms' spin on one S, it has 6 F at 2.53 to 3.04 Å, 3 Ca at 2.63 to 2.70 Å and 1 Sr at 2.88 Å, where F had 3 Ca at 2.41 Å, 1 Sr at 2.51 Å and 6 F at 2.72 to 2.81 Å, and lies 0.3 Å off the site. At a charge of +1, it has 3 F at 1.73 to 2.84 Å and 2 Ca at 2.60 Å, where F had 3 Ca at 2.41 Å, 1 Sr at 2.51 Å and 6 F at 2.72 to 2.81 Å (of which 1 Sr is now 3.64 Å away, 1 Ca is now 3.31 Å away and 3 F are now 3.31 to 3.89 Å away), and lies 1.3 Å off the site. At a charge of +2, with one unpaired electron and 68% of the atoms' spin on one S, it has 3 F at 1.85 to 2.76 Å, where F had 3 Ca at 2.41 Å, 1 Sr at 2.51 Å and 6 F at 2.72 to 2.81 Å (of which 1 Sr is now 4.00 Å away, 3 Ca are now 2.63 to 3.12 Å away and 3 F are now 3.46 to 3.91 Å away), and lies 1.5 Å off the site, and one Ca atom has moved 0.7 Å away from the defect's site. At a charge of +3, it has 6 F at 1.74 to 2.92 Å, where F had 3 Ca at 2.41 Å, 1 Sr at 2.51 Å and 6 F at 2.72 to 2.81 Å (of which 1 Sr is now 2.83 Å away and 3 Ca are now 2.82 to 2.96 Å away), and 2 F atoms have moved 1.1 Å towards the defect's site.", "No charge more positive than +3 was calculated, though it may reach one, so a level may be missing. Only the nearest neighbours are listed, so longer bonds may be left out.", "In the study in r²SCAN, the last hole at a charge of +3 is bound hardly more deeply, if at all, than one that traps itself in the perfect crystal, which gains 2.08 eV with its self-interaction avoided. So it may belong or pass to the host, and that charge may not be stable. HSE06 often makes so wide a gap too narrow, by a few tenths of an eV or, in the widest, by over 2 eV, so levels may lie further from one edge or both than is given, and one just inside the true gap may be missed.", "Another form of this crystal is 1 meV per atom lower, so this one may be unstable to a distortion that this supercell can't hold."], "on_the_method": {"known_error": "Only two deep acceptors' levels were checked, which were 0.06 and 0.13 eV deeper than measured."}}, "run_times": {"this_property": ["Our DFT code, r²SCAN single point (6 atoms, 108 k-points): 5 s on 4 vCPUs (Intel Xeon).", "Our DFT code, HSE06 single point with band energies (6 atoms, 64 k-points, bands at 1 k-point): 9 s on 16 vCPUs (AMD EPYC).", "Our DFT code, r²SCAN single point with band energies (6 atoms, 256 k-points, bands at 4 k-points): 8 s on 4 vCPUs (Intel Xeon).", "Our DFT code, r²SCAN DFPT Γ-point phonons, permittivity and Born charges with their ground state (6 atoms, 108 k-points, further k-points of its own for the field's response): 30 s on 4 vCPUs (Intel Xeon).", "pydefect, finite-size charge corrections, 22 runs: 2 to 3 s each on 4 vCPUs (AMD EPYC), summing to 58 s.", "Its runs, timed or not, include those on the perfect crystal, and the semilocal search for the defect's structures."]}}